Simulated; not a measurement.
{"formula": "Sr2ZnMoO6", "space_group": "I4/m", "property": "point defect", "of": {"defect": "interstitial H"}, "method": {"name": "HSE06 supercell at one k-point, with the atoms held where r²SCAN left them after a search in PBEsol, and corrected for its size", "program": "VASP 6.6.1, with our DFT code for the band gap and the permittivities, and pydefect 0.10.1 for the correction"}, "notes": ["Charges from +1 to −1 were calculated, in a supercell of 60 atoms whose images lie 9.7 Å apart. There, at one mean-value k-point, away from Γ, VASP relaxed twelve defect structures with PBEsol, and then, with r²SCAN, the best at each charge that the defect held. A relaxation stops, often at its first step in the second functional, once it is predicted to gain under 4 meV more in the first or 8 meV in the second, and that gain is counted. One that runs out of steps may have up to 50 meV left. The size correction (after Kumagai and Oba) uses a static permittivity of 30 to 37 by axis.", "Only its likeliest places were calculated, so a lower one may have been missed. Only the nearest neighbours are listed, so longer bonds may be left out.", "In such a compound of Mo, HSE06's gap may be too wide as well as too narrow, and the levels' depths err with it.", "The remaining notes are on the crystal's structure and ground state.", "The gap in r²SCAN is typically 20 to 30% too narrow, by our tests."], "values": {"host_band_gap_eV": 3.64, "stable_charges": [1, 0], "further_charges_may_be_stable": true, "transition_levels": [{"charges": "+1/0", "above_valence_band_eV": 3.29, "below_conduction_band_eV": 0.35}]}, "structure": {"cell": {"a": 5.562, "c": 8.019}, "sites": [["Sr", "4d", 0, 0.5, 0.25], ["Zn", "2a", 0, 0, 0], ["Mo", "2b", 0, 0, 0.5], ["O", "4e", 0, 0, 0.2607], ["O", "8h", 0.2189, 0.302, 0]], "relaxed_in": "r²SCAN", "starting_structure": "a measured one from the Crystallography Open Database"}, "ground_state": {"method": "r²SCAN", "program": "our DFT code", "energy_above_hull_meV_per_atom": 3, "magnetic_order": "none"}, "notes_on_the_results": {"notes": ["VASP then ran HSE06 on two of the defect's structures and on the perfect cell, with the atoms held. Those are the states that were stable in r²SCAN or might become so, and the hybrid hasn't tested any other charge. The valence-band top is the perfect cell's highest level, moved by r²SCAN's step from its k-point to the true top, and the gap of 3.6 eV is HSE06's by our DFT code.", "As the Fermi level rises through the gap, the defect's charge goes from +1 to 0. (+1/0) lies 3.29 eV above the valence-band top and 0.35 eV below the conduction-band bottom. No negative state was found to be stable in the gap (but no starting structure put a second electron into the first one's distortion).", "Counting from the valence-band top, the study from r²SCAN's energies, in the same gap, has (+1/0) at 3.05 eV. That study's energy at a charge of 0 isn't plain r²SCAN's, whose self-interaction tends to spread a carrier. The trapped electron's energy is taken from its orbital, as calculated in the same structure without that carrier.", "At a charge of +1, it has 1 O at 0.99 Å. At a charge of 0, with one unpaired electron and 79% of the atoms' spin on one Mo, it has 1 O at 0.98 Å.", "With self-interaction taken out, the study in r²SCAN traps an electron 0.59 eV from the conduction-band bottom, at a charge of 0. Methods can differ by half an eV or more on such a carrier, even on one structure."], "on_the_method": {"known_error": "This sort of defect wasn't checked systematically, but donors' levels deeper than 0.1 eV were 0.3 eV from measured ones on average, and anion vacancies' 0.5 eV."}}, "run_times": {"this_property": ["Our DFT code, r²SCAN single point (10 atoms, 4×4×4 k-mesh): 12 s on 4 vCPUs (AMD EPYC 7R43).", "Our DFT code, HSE06 single point with band energies (10 atoms, 4×4×4 k-mesh, bands at 4 k-points): 35 s on 16 vCPUs (AMD EPYC).", "Our DFT code, r²SCAN single point with band energies (10 atoms, 6×6×6 k-mesh, bands at 4 k-points): 8 s on 4 vCPUs (AMD EPYC).", "Our DFT code, r²SCAN DFPT Γ-point phonons, permittivity and Born charges with their ground state (10 atoms, 5×5×5 k-mesh, further k-points of its own for the field's response): 21 s on 16 vCPUs (AMD EPYC).", "pydefect, finite-size charge corrections, 20 runs: 2 to 4 s each on 4 vCPUs (AMD EPYC), summing to 57 s.", "Its runs, timed or not, include those on the perfect crystal, and the semilocal search for the defect's structures."]}}